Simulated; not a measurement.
{"formula": "Ag4Zn4Ga", "space_group": "I4/mmm", "property": "orbital make-up of the electronic states", "method": {"name": "r²SCAN, with Löwdin's projections of the states", "program": "our DFT code", "known_error": "In our tests on 61 crystals, our DFT code and VASP agreed within 0.05 eV on a centre and 1 point on a share nine times in ten, but another choice of orbitals often changes a share by 10 to 60% of itself, and typically moves a centre by 0.1 eV, or by 0.3 for an early metal's d and 0.7 for a metal's p."}, "notes": ["Our DFT code projects the states on free atoms' orbitals, made orthogonal by Löwdin's method, and our own script averages over energy, so counts and shares are approximate.", "A shell's centre is the mean energy of the middle 80% of its filled states, over all its element's atoms, and its marks are the means around their 10% and 90% points. Its count includes its share of the bonds, so a formally empty shell has one too.", "In our tests against measurement (in arXiv:1505.05245 and arXiv:2007.11150), r²SCAN put the d states of Zn and Cd 1.6 to 3.2 eV too high.", "Energies are from the Fermi level, and states are counted down to −12 eV, or −17 for Zn 3d, Ga 4s and Ga 4p. A shell may have gaps between its marks, so its centre is a mean and needn't be a level. Weight in a distant band can pull a mark far out, and the centre too.", "Densities of states are of both spins, and are converged to about 5%, except beside narrow peaks and in dips. Those at the Fermi level are averaged over about 0.1 eV, so beside a steep edge they take in its tail."], "caution": "Some of these results are doubtful; see the notes after them.", "values": {"filled_shells": {"Ag 4d": {"electrons_per_atom": 9.8, "centre_eV": -5.48, "lower_mark_eV": -6.8, "upper_mark_eV": -4.2}, "Zn 3d": {"electrons_per_atom": 10.0, "centre_eV": -7.89, "lower_mark_eV": -8.4, "upper_mark_eV": -7.2}, "Ga 4s": {"electrons_per_atom": 1.5, "centre_eV": -6.56, "lower_mark_eV": -9.5, "upper_mark_eV": -1.2}, "Ga 4p": {"electrons_per_atom": 2.9, "centre_eV": -3.72, "lower_mark_eV": -7.3, "upper_mark_eV": -0.7}}, "states_at_the_fermi_level_per_eV_per_atom": 0.23, "mean_states_per_eV_per_atom_in_ranges_from_the_fermi_level": {"−1.5 to 0 eV": 0.26, "−0.3 to 0 eV": 0.23, "0 to 0.3 eV": 0.24, "0 to 1.5 eV": 0.28}, "shares_at_the_fermi_level_percent": {"Ga 4p": 17, "Ag 4d": 8, "Ga 4s": 7, "Zn 3d": 1, "the rest": 67}, "states_at_the_fermi_level_per_eV_per_atom_of_its_element": {"Ag 4d": 0.04, "Zn 3d": 0.005, "Ga 4s": 0.15, "Ga 4p": 0.36}}, "structure": {"cell": {"a": 8.648, "c": 3.778}, "sites": [["Ag", "8h", 0.3342, 0.3342, 0], ["Zn", "8i", 0.3411, 0, 0], ["Ga", "2a", 0, 0, 0]], "relaxed_in": "r²SCAN", "starting_structure": "a calculated one from the Alexandria database"}, "ground_state": {"method": "r²SCAN", "program": "our DFT code", "energy_above_hull_meV_per_atom": 54, "magnetic_order": "none"}, "notes_on_the_results": {"notes": ["Within 1.5 eV of the Fermi level the density of states, per eV and atom and averaged over about 0.1 eV, is highest (0.31) at +0.90 eV. Within 1.5 eV of the Fermi level it is lowest (0.23) at −0.05 eV.", "The rest of the states lies in shells that aren't named, such as most elements' outer s, or in no orbital, as between the atoms. At the Fermi level it is so large that the named shells are a poor description. Most metals' empty p shells aren't projected on, so their neighbours' counts and shares take in part of that weight."]}, "run_times": {"this_property": ["Our DFT code, r²SCAN single point with density of states (9 atoms, 10×10×10 k-mesh, 19×19×19 k-mesh for the density of states): 36 s on 16 vCPUs (AMD EPYC)."]}}